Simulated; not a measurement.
{"step": "Hf(NH3)F3* → HfF3* + NH3*", "face": "HfN(100)", "about": "Part of a network of reactions for the thermal atomic layer deposition of HfN on itself. The slab was cut from the crystal at rev-vdW-DF2's lattice (a = 4.529 Å), and is 6.9 Å thick, with its lowest 50% of atoms held and Hf and N outermost. In rev-vdW-DF2 it had the lowest surface energy of 6 endings with the film's own formula, of 6 low-index faces that aren't polar, each in its smallest cell. In rev-vdW-DF2's tests of this slab with Cl, CO and an adatom, a finer k-mesh than the energies' moved an energy of adsorption by up to 0.02 eV (1.1%), a wider cell (where the site was the same) by 0.01 eV (0.6%), and more held layers by 0.07 eV (3.0%), where the percentages are of those energies' mean size. Its low work function can bring the program's warning of density in the vacuum, but 7.5 Å more vacuum moved the energies of NH₃, NH₂ and Br by at most 0.001 eV (0.1% of their binding). Vibrations are taken on a rigid slab, so by the reduced mass the stretch of a bond to one of its N, other than H's, can be a quarter or more too low.", "method": "Plane-wave PAW DFT in our DFT code. rev-vdW-DF2 made the structures and vibrations, from starts that learned potentials proposed, and r²SCAN+rVV10, optB88-vdW and RPBE are single points on those structures. optB88-vdW is close kin to rev-vdW-DF2, so their agreement shows little, and RPBE has no dispersion, so it binds large fragments too weakly. A star marks what is adsorbed. Each fragment is alone in its cell on a clean face, where a film that grows is crowded and rough. Energies are electronic, with no zero-point energy unless they say so. The slab is Hf40N40, with its lowest 40 atoms held, in a cell of 1.03 nm² by 25 Å, with a dipole correction. Its k-mesh is 2×2 shifted for structures and 3×3 for energies, which are extrapolated from a Gaussian smearing of 0.2 eV. Each energy had a search for lower electronic states. rev-vdW-DF2's also tested for a magnet, and the other methods have spin only where it found one. Wavenumbers are with the slab held still, so by the reduced mass the stretch of a bond to one of its atoms is too low, by up to about half where that atom is much the lighter. Reactants and products are each at their lowest found, and apart, from runs that aren't among those timed here. Atoms count as bonded within 1.22 times the sum of their covalent radii plus 0.1 Å, and hollows of different stacking aren't told apart.", "search": "The learned potential PET-MAD began 18 scans and 40 guesses with the bonds half made, and refined the lowest, which it also tried at 24 other places. Another learned potential climbed from 32 copies of the lowest tops. DFT tried 3 of the lowest paths, and a lower one may exist. Moves between sites and conformers are taken to be faster than the step. One calculator jumped between all these structures, which is the likely cause of any warning on its trajectory's energy.", "known_errors": ["Against 15 barriers of small molecules on Ru, Rh, Ir and NiAl, derived from measurements (three are those of functionals that match molecular beams, one of them RPBE), the mean absolute error was 0.41 eV (46% of the mean size) in rev-vdW-DF2, 0.50 (55%) in r²SCAN+rVV10, 0.35 (39%) in optB88-vdW and 0.16 (18%) in RPBE. On average rev-vdW-DF2 put the 7 from the gas 0.56 eV (77%) too low, the 5 splittings on the surface 0.29 eV (31%) too low and the 3 recombinations 0.28 eV (22%) too high. In rev-vdW-DF2, 29 differences between them of over 0.2 eV (0.87 on average) were 58% off, and 86% had the right sign. So rev-vdW-DF2 missed our pass mark (0.2 eV and 25%, with differences under 50% off and 85% right in sign). RPBE met it. Trends between faces are barely tested. No measured case had a halogen, a precursor or a large ligand, or was on Mo or a silicide.", "In all 26 whole reactions that were checked against tabulated enthalpies (of metal halides, carbonyls and RuO₄), all four methods put the way from the gaseous precursor to the film too far uphill, by a mean 1.6 to 1.9 eV a molecule (47% to 57% of the mean size). Their spread doesn't show this error, and how it's shared among the steps is unknown.", "A random 162 steps were searched again on PET-MAD alone, about three times as hard and from another seed. In rev-vdW-DF2 its top was over 0.1 eV lower (about 14% of a typical barrier) in 24, and that much higher in 11. Only 10 of the lower ones were converged saddles that lead to the products, and those were at most 0.5 eV lower.", "As a test of the program alone, VASP made r²SCAN+rVV10 single points on the same structures for 1099 steps of smaller fragments without spin. Its barriers differed from our DFT code's by a mean 0.004 eV (0.6% of their mean size), and by at most 0.03."], "outcome": "The top is a saddle that was converged on DFT's forces, with a negative curvature along its mode. DFT relaxations from its two sides gave the structures before and after it. Those could stop at 0.05 eV/Å, so either may be a shelf and no true minimum.", "top_above_the_reactants_eV": {"rev-vdW-DF2": 0.6, "r²SCAN+rVV10": 0.67, "optB88-vdW": 0.59, "RPBE": 0.41, "range": "0.26 eV, 46% of their mean size (0.08 eV without RPBE)"}, "reaction_energy_eV": {"rev-vdW-DF2": -0.14, "r²SCAN+rVV10": -0.17, "optB88-vdW": -0.17, "RPBE": -0.2, "range": "0.06 eV, 35% of their mean size (0.03 eV without RPBE)", "signs": "agree"}, "rates": {"about": "By transition-state theory, at kT/h over the highest in free energy of the top and the two sides, with no tunnelling, diffusion or count of equivalent paths. Where two fragments meet, a constant is per site, and is to be multiplied by both coverages. The adsorbate's atoms vibrate harmonically on a rigid slab, with imaginary modes and those under 50 cm⁻¹ raised to that, which understates the entropy of what is loosely bound.", "°C": [200, 300, 400], "forward": {"rev-vdW-DF2_zero_point_change_to_the_top_eV": 0.01, "rev-vdW-DF2_prefactor_over_the_top_at_300_°C_per_s": "1.7e+13", "log10_rate_constant_per_s": {"rev-vdW-DF2": [6.7, 7.9, 8.7], "r²SCAN+rVV10": [5.9, 7.2, 8.1], "optB88-vdW": [6.8, 7.9, 8.8], "RPBE": [8.7, 9.5, 10.1], "range": [2.8, 2.3, 2.0], "range_without_RPBE": [0.9, 0.7, 0.7]}}, "backward": {"rev-vdW-DF2_zero_point_change_to_the_top_eV": -0.02, "rev-vdW-DF2_prefactor_over_the_top_at_300_°C_per_s": "4.3e+12", "log10_rate_constant_per_s": {"rev-vdW-DF2": [5.0, 6.3, 7.3], "r²SCAN+rVV10": [3.9, 5.4, 6.5], "optB88-vdW": [4.7, 6.1, 7.1], "RPBE": [6.4, 7.5, 8.3], "range": [2.5, 2.1, 1.8], "range_without_RPBE": [1.1, 0.9, 0.8]}}}, "in_rev-vdW-DF2": {"apart": {"Hf(NH3)F3*": "Hf to 4 Hf and 1 N; F to 1 Hf (×3)", "HfF3*": "Hf to 4 Hf and 1 N; F to 1 Hf (×2)", "NH3*": "N to 1 Hf"}, "along_the_path": {"before": {"eV_against_the_top_on_the_structures_mesh": -0.17, "parting_Hf1–N5_Å": 2.39, "bonded": "Hf to 4 Hf and 1 N; F to 1 Hf (×2)"}, "top": {"eV_against_the_top_on_the_structures_mesh": 0.0, "parting_Hf1–N5_Å": 2.52, "bonded": "Hf to 4 Hf and 1 N; F to 1 Hf (×2)"}, "after": {"eV_against_the_top_on_the_structures_mesh": -0.56, "parting_Hf1–N5_Å": 3.3, "bonded": "Hf to 4 Hf and 1 N; F to 1 Hf (×2); N to 1 Hf"}}, "at_the_top": {"bonds_to_the_slab_Å": {"Hf1–N(s)": [2.23], "Hf1–Hf(s)": [3.06, 3.28, 3.28, 3.55], "F3–Hf(s)": [2.22], "F4–Hf(s)": [2.22]}, "own_bonds_Å": {"Hf1–F2": 1.95, "Hf1–F3": 2.06, "Hf1–F4": 2.06, "Hf1–N5": 2.52, "N5–H6": 1.03, "N5–H7": 1.03, "N5–H8": 1.03}, "bader_charge_e": -0.28, "bader_charges_e": {"Hf1": 2.01, "F2": -0.73, "F3": -0.78, "F4": -0.78, "N5": -1.1, "H6": 0.36, "H7": 0.38, "H8": 0.36}, "work_function_eV": {"clean": 2.87, "with_it": 3.33}, "d_band_centre_of_the_bonded_atoms_when_clean_eV": 1.44, "largest_move_of_a_slab_atom_Å": 0.14, "wavenumbers_cm-1": "74i 28 50 74 102 104 114 127 147 156 199 299 315 416 427 435 463 564 1134 1584 1593 3278 3396 3422", "structure_Å": "Hf1 0.00 0.00 2.24; F2 -0.59 0.29 4.08; F3 1.23 1.65 2.14; F4 -0.59 -1.97 2.14; N5 1.97 -1.04 3.42; H6 2.07 -2.05 3.29; H7 1.73 -0.88 4.41; H8 2.89 -0.61 3.26; Hf(s) 1.30 1.94 -0.06; Hf(s) 2.36 -1.18 -0.13; Hf(s) -1.83 0.92 -0.03; Hf(s) -0.77 -2.20 -0.06; N(s) 0.29 -0.14 0.04"}}, "run_times": ["a search for a fragment's poses with the learned potential PET-MAD (88 atoms): 712 s on 16 vCPUs (AMD EPYC).", "a search for a step's saddles with the learned potential PET-MAD (88 atoms): 919 s on 16 vCPUs (Intel Xeon).", "rev-vdW-DF2 search for a saddle and its ends in our DFT code, with the learned potential PET-MAD choosing the steps, 2 runs (88 atoms): 1,091 to 4,254 s each on 16 vCPUs (AMD EPYC, Intel Xeon).", "rev-vdW-DF2 relaxation of a slab in our DFT code (80 atoms): 41 s on 16 vCPUs (AMD EPYC).", "rev-vdW-DF2 single point on a slab in our DFT code, with a search for lower electronic states, 3 runs (80 to 88 atoms): 50 to 698 s each on 16 vCPUs (AMD EPYC, Intel Xeon).", "r²SCAN+rVV10 single point on a slab in our DFT code, with a search for lower electronic states, 2 runs (80 to 88 atoms): 185 to 357 s each on 16 vCPUs (AMD EPYC, Intel Xeon).", "optB88-vdW single point on a slab in our DFT code, with a search for lower electronic states, 2 runs (80 to 88 atoms): 68 to 87 s each on 16 vCPUs (AMD EPYC).", "RPBE single point on a slab in our DFT code, with a search for lower electronic states, 2 runs (80 to 88 atoms): 60 to 130 s each on 16 vCPUs (AMD EPYC, Intel Xeon).", "searches for saddles and their ends with a learned potential, and not DFT (88 atoms): 31 s on one shared H100.", "rev-vdW-DF2 force constants of an adsorbate by finite differences in our DFT code, 2 runs (88 atoms): 452 to 555 s each on 16 vCPUs (AMD EPYC)."]}